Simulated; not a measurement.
{"formula": "UMn2Ge2", "space_group": "I4/mmm", "property": "electric field gradients and quadrupole couplings", "method": {"name": "r²SCAN", "program": "dft", "known_error": "In our tests on 74 crystals, none a known magnet or with a U, 83 quadrupole couplings lay typically 10% from the measured ones, but small ones can be far off, and in four salts with nearly degenerate d orbitals Fe's Mössbauer splittings were mostly 1.6 to 3 times too large."}, "notes": ["The gradients are for atoms at rest. Vzz is the tensor's principal value of largest size. A coupling is the size of eQVzz/h, for the isotope's tabulated quadrupole moment Q (Stone, IAEA, INDC(NDS)-0833, 2021).", "Spin–orbit coupling is left out, which can move the gradients at and beside U. In our tests it moved some heavy elements' by next to nothing, and Bi's in Bi₂Se₃ by over half.", "The gradients are those of the magnetic state, whose order, uneven filling of the orbitals or slight distortion can give a site a gradient or an asymmetry that the structure's symmetry forbids. Where it makes a site's atoms differ, the largest is given. An NQR line leaves out the hyperfine field of that order, which would split it.", "The remaining notes are on the crystal's structure and ground state.", "A partly filled 5f shell has several states in r²SCAN, and a calculation can end in one that is up to 0.1 eV per atom above the lowest, with another gap and another ranking of the magnetic orders. In our tests, r²SCAN's volumes for metals with moments on uranium ran from 4% too small to 7% too large.", "DFT can miss strong correlation in the 5f bands of uranium, so the real states at the Fermi level may be quite different.", "r²SCAN can give a metal moments that are too large, or that the real one lacks, and can choose the wrong order.", "r²SCAN's large moments on Mn made several metals' volumes over 5% too large in our tests."], "caution": "Some of these results are doubtful; see the notes after them.", "values": {"sites": {"U": {"Vzz_1e21_V_per_m2": null}, "Mn": {"Vzz_1e21_V_per_m2": -1.07, "asymmetry": 0.11, "Vzz_axis": "along c", "isotope": "55Mn", "quadrupole_coupling_size_MHz": 8.57, "highest_NQR_line_MHz": 2.56}, "Ge": {"Vzz_1e21_V_per_m2": 9.78, "asymmetry": 0.06, "isotope": "73Ge", "quadrupole_coupling_size_MHz": 46.4, "highest_NQR_line_MHz": 7.72}}}, "structure": {"cell": {"a": 4.073, "c": 11.005}, "sites": [["U", "2a", 0, 0, 0], ["Mn", "4d", 0, 0.5, 0.25], ["Ge", "4e", 0, 0, 0.3841]], "relaxed_in": "r²SCAN", "starting_structure": "a measured one from the Crystallography Open Database"}, "ground_state": {"method": "r²SCAN", "program": "dft", "energy_above_hull_meV_per_atom": 0, "magnetic_order": "antiferromagnetic"}, "notes_on_the_results": {"notes": ["In 10²¹ V/m², Vzz comes out as +4.77 (asymmetry 0.54) at U. That isn't given as a value, since the f shell may be partly filled, and this calculation can't be relied on for which of its orbitals are filled.", "By Löwdin's projections, Mn's d orbitals hold 5.61 electrons, and dxy + dx²−y² − (dxz + dyz)/2 − dz² is −0.08, with z along the axis of Vzz. These counts move charge from anions to cations, so they compare only between sites with like neighbours, and to about 0.03 electron. A positive imbalance makes Vzz more positive, but uneven p orbitals, which aren't counted, often outweigh it.", "At Ge, a coarser mesh of k-points may change the gradient by up to a quarter, or by 0.04 × 10²¹ V/m² where it is small.", "The remaining notes are on the crystal's structure and ground state.", "Its volume ends 7% larger than in the measured structure from which it began, which is beyond the usual error.", "The ground state's moments on uranium are the spins alone, without the orbital moments that spin–orbit coupling brings. The real moments on uranium, and their order, may be quite different, and in many such metals they vanish.", "In its magnetic order, a distortion strains the crystal by up to 2.0% and shifts atoms by up to 0.06 Å, which is averaged out in the structure that is given."]}, "run_times": {"this_property": ["r²SCAN single point with electric field gradients, 2 runs (10 atoms, spin-polarised): 57 s (968 k-points) and 1.9 min (2,100 k-points) on 16 vCPUs (AMD EPYC).", "r²SCAN single point (10 atoms, 576 k-points, spin-polarised): 51 s on 16 vCPUs (AMD EPYC).", "Together these used 58 vCPU-minutes."]}}